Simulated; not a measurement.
{"formula": "AgCu2PS4", "space_group": "I-42m", "property": "point defect", "of": {"defect": "Fe on Cu's site"}, "method": {"name": "r²SCAN supercell at one k-point, searched from several starting structures in PBEsol, corrected for its size, and set against HSE06's band edges", "program": "VASP 6.6.1, with our DFT code for the band edges and the permittivity, and pydefect 0.10.1 for the correction", "known_error": "Twenty-nine levels of Ti to Cu, nearly all in tetrahedral semiconductors, were 0.2 eV from measured ones on average, but both in gaps of over 3.5 eV were 0.8 too high; formation energies were 0.5 eV off for Schottky and Frenkel pairs, nearly all in halides, and a like calculation of neutral oxygen vacancies was 0.8 eV off."}, "notes": ["Charges from +3 to −3 were calculated, in a supercell of 48 atoms whose images lie 10.0 Å apart. There, at one mean-value k-point, away from Γ, VASP relaxed 38 defect structures with PBEsol, and then, with r²SCAN, the best at each charge that the defect held. A relaxation stops, often at its first step in the second functional, once it is predicted to gain under 4 meV more in the first or 8 meV in the second, and that gain is counted. One that runs out of steps may have up to 50 meV left. The size correction (after Kumagai and Oba) uses a static permittivity of 9.8 to 10.0 by axis.", "Only the nearest neighbours are listed, so longer bonds may be left out.", "The remaining notes are on the crystal's structure and ground state.", "r²SCAN puts Cu's and Ag's filled d levels too high, so such a compound's gap is typically 0.6 to 1.1 eV too narrow, and can close."], "caution": "Some of these results are doubtful; see the notes after them.", "structure": {"cell": {"a": 5.503, "c": 9.73}, "sites": [["Ag", "2a", 0, 0, 0], ["Cu", "4d", 0, 0.5, 0.25], ["P", "2b", 0, 0, 0.5], ["S", "8i", 0.2139, 0.2139, 0.3722]], "relaxed_in": "r²SCAN", "starting_structure": "a calculated one from the Alexandria database"}, "values": {"stable_charges": null, "transition_levels": null, "formation_energy_with_fermi_level_at_valence_band_top_eV": null, "formation_energy_with_fermi_level_in_mid_gap_eV": null}, "ground_state": {"method": "r²SCAN", "program": "our DFT code", "energy_above_hull_meV_per_atom": 0, "magnetic_order": "none"}, "notes_on_the_results": {"notes": ["The band edges are HSE06's, by our DFT code, 2.5 eV apart. Aligned by the mean electrostatic potential, HSE06's valence-band top lies 0.70 eV below r²SCAN's, and its conduction-band bottom 0.19 eV above r²SCAN's, whose gap is 1.64 eV with the supercell's settings. Unless it is said below, a deep level stays put while those edges move, so its depth changes by that edge's shift.", "The defect's levels aren't settled, since at a charge of −3 the whole cell rearranged. Started from the same rearrangement, the perfect supercell gains nothing that matters in PBEsol, so the rearrangement is the defect's own, and reaches too far for this cell.", "The study goes on without counting those runs of the defect, so none of the numbers below is settled. As the Fermi level rises through the gap, the defect's charge goes from +1 to 0, then −2. (+1/0) lies 1.21 eV above the valence-band top and 1.32 eV below the conduction-band bottom. (0/−2) lies 2.42 eV above the valence-band top and 0.11 eV below the conduction-band bottom. It takes more than one electron at once, but there the charge −1 lies 0.07 eV higher, so near that a negative U isn't shown.", "At a charge of +1, with four unpaired electrons and 88% of the atoms' spin on one Fe, it has 4 S at 2.32 Å, where Cu had 4 S at 2.30 Å. At a charge of 0, with three unpaired electrons and 95% of the atoms' spin on one Fe, it has 4 S at 2.29 Å, where Cu had 4 S at 2.30 Å. At a charge of −2, with three unpaired electrons and 89% of the atoms' spin on one Fe, it has 4 S at 2.20 to 2.29 Å, where Cu had 4 S at 2.30 Å, and lies 0.5 Å off the site.", "Formation energy, not settled: 1.02 eV with the Fermi level in mid-gap (−0.20 eV at the valence-band top and 0.80 eV at the conduction-band bottom), under the conditions of growth that favour the defect most, with chemical potentials, counted from the elements at 0 K, of −1.14 eV for Fe and −0.60 eV for Cu, in equilibrium with solid Ag₃PS₄ from the Materials Project, solid Cu₃PS₄ from the Materials Project, solid Ag₂PS₃ from the Materials Project and solid CuFeS₂ from the Materials Project. Where the energy is below zero, the defect would form until it had moved the Fermi level.", "At a charge of +1 the defect can capture an electron from the conduction-band bottom, which frees 1.32 eV. Its luminescence isn't settled, since its levels aren't, so these numbers are only for information. The atoms then move, by 0.9 amu^½ Å in mass-weighted distance, and give 0.14 eV to phonons, so the emission peaks at 1.18 eV. Of that relaxation, 0.05 eV is the correction for the cell's size, mostly for the ions' polarisation beyond it. The motion and its forces are only those within the cell. By the forces that set off that motion, the phonons' mean energy is 40 meV, and so the Huang–Rhys factor is 3.3. That makes the band 0.17 eV wide at half its height in the cold, and 0.22 eV at 300 K. The two states' parabolas cross 2.6 eV up, which is the classical barrier to capture without light. Any error in HSE06's gap passes into these energies.", "At a charge of −3 at least one starting structure didn't settle, or rearranged the whole cell, and is left out. Where Fe has a partly filled d or f shell, its levels are less sure, since r²SCAN misplaces such a shell. At a charge of +3 a state with four unpaired electrons lay lowest in PBEsol, but had some of its charge in a band. So the one that was kept, with no unpaired electrons, may be an excited state, and that charge more stable than it seems. That near the conduction-band bottom, and at so high a charge, (0/−2) may not lie in the gap at all, given the error of the correction for the cell's size.", "These further numbers aren't settled. Another state at a charge of −3 isn't counted, since the whole cell rearranged. If it is counted, then by r²SCAN's own states, at +3, +2, +1, 0, −1, −2 and −3, (0/−3) lies 0.17 eV below the conduction-band bottom.", "Another form of this crystal is 2 meV per atom lower, so this one may be unstable to a distortion that this supercell can't hold."]}, "run_times": {"this_property": ["Our DFT code, r²SCAN single point (8 atoms, 75 k-points): 4 s on 4 vCPUs (AMD EPYC).", "Our DFT code, HSE06 single point with band energies (8 atoms, 75 k-points, bands at 3 k-points): 39 s on 16 vCPUs (AMD EPYC).", "Our DFT code, r²SCAN single point with band energies (8 atoms, 147 k-points, bands at 4 k-points): 10 s on 4 vCPUs (AMD EPYC).", "Our DFT code, r²SCAN DFPT Γ-point phonons, permittivity and Born charges with their ground state (8 atoms, 5×5×5 k-mesh, further k-points of its own for the field's response): 34 s on 16 vCPUs (AMD EPYC).", "pydefect, finite-size charge corrections, 44 runs: 2 to 4 s each on 4 vCPUs (AMD EPYC), summing to 1.8 min.", "Its runs, timed or not, include those on the perfect crystal, and any on an element, but not those behind its hull of competing phases."]}}